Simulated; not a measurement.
{"formula": "BaSrAg2P2", "space_group": "P-3m1", "property": "band gap under pressure", "method": {"name": "r²SCAN+rVV10, from cells of slightly less and more volume with the shape and atoms relaxed, at 0 K", "program": "dft", "known_error": "In our tests of r²SCAN on nine mostly stiff crystals without moments, the gap's dE/d ln V was on average 1.0 eV from the measured one and its dE/dP 7 meV per GPa, though a soft crystal's error per GPa can be many times that."}, "caution": "Some of these results are doubtful; see the notes after them.", "structure": {"cell": {"a": 4.438, "c": 8.542}, "sites": [["Ba", "1a", 0, 0, 0], ["Sr", "1b", 0, 0, 0.5], ["Ag", "2d", "1/3", "2/3", 0.2653], ["P", "2d", "1/3", "2/3", 0.7391]], "relaxed_in": "r²SCAN+rVV10", "starting_structure": "a calculated one from the Open Quantum Materials Database"}, "values": {"gap_slope_with_pressure_meV_per_GPa": -9.6, "gap_slope_with_log_volume_eV": 0.57, "least_direct_gap_slope_with_log_volume_eV": -3.72, "hydrostatic_bulk_modulus_GPa": 59.5}, "ground_state": {"method": "r²SCAN+rVV10", "program": "dft", "energy_above_hull_meV_per_atom": 0, "band_gap_eV": 0.37, "magnetic_order": "none"}, "notes_on_the_results": {"notes": ["With 1% less and more volume (steps of 0.01 in ln V), and the shape and atoms relaxed, the pressure changes by +0.61 and −0.58 GPa, which is a bulk modulus of 59.5 GPa. Each 1% of volume changes a by 0.24% and c by 0.52%.", "The r²SCAN+rVV10 gap changes by −6 meV when squeezed and by +5 meV when stretched, so dE/d ln V is 0.57 eV and dE/dP is −9.6 meV per GPa.", "The least direct gap changes by +37 meV when squeezed and by −38 meV when stretched, so its dE/d ln V is −3.72 eV and its dE/dP is 62.6 meV per GPa.", "A slope of under 1 eV in the volume is within the method's error, so even its sign is unsure.", "The remaining notes are on the crystal's structure and ground state.", "In r²SCAN+rVV10, a gap as narrow as this crystal's is often half the real one, or less."]}, "run_times": {"this_property": ["r²SCAN+rVV10 relaxation in a fixed cell, 5 runs (6 atoms, 375 k-points): from 6 s (1 step) to 11 s (4 steps) on 16 vCPUs (AMD EPYC), summing to 40 s.", "r²SCAN+rVV10 single point with band energies, 3 runs (6 atoms, 196 k-points, bands at 47 k-points): 11 s each on 4 vCPUs (AMD EPYC), summing to 33 s.", "Together these used 13 vCPU-minutes."]}}